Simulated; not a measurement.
{"formula": "CaAg3O(PO4)3", "space_group": "P2_1/m", "property": "magnetic moments under pressure", "method": {"name": "r²SCAN, from cells of slightly less and more volume with the shape and atoms relaxed, at 0 K", "program": "dft", "known_error": "In our tests of r²SCAN on three strongly magnetic metals, the net moment's fall with pressure was within 12% of the measured one in two of them, but three times too small in YFe₂, and in 29 crystals whose d ln m/d ln V was 1 or more, another meta-GGA found no magnetic order in half, and typically differed by a factor of two in the rest."}, "notes": ["The remaining notes are on the crystal's structure and ground state.", "Without a U, r²SCAN can turn an insulating oxide or halide with moments into a metal.", "r²SCAN can give a metal moments that are too large, or that the real one lacks, and can choose the wrong order."], "structure": {"cell": {"a": 7.55, "b": 6.477, "c": 10.642, "beta": 100.67}, "sites": [["Ag", "2a", 0, 0, 0], ["Ag", "2e", 0.2629, 0.25, 0.5921], ["Ag", "2e", 0.7233, 0.25, 0.7489], ["Ca", "2e", 0.7029, 0.25, 0.188], ["P", "2e", 0.2053, 0.25, 0.2761], ["P", "2e", 0.3236, 0.25, 0.9072], ["P", "2e", 0.762, 0.25, 0.4895], ["O", "2e", 0.0228, 0.25, 0.1877], ["O", "2e", 0.1475, 0.25, 0.4086], ["O", "2e", 0.3961, 0.25, 0.7792], ["O", "2e", 0.477, 0.25, 0.0173], ["O", "2e", 0.6, 0.25, 0.5629], ["O", "2e", 0.8561, 0.25, 0.9306], ["O", "2e", 0.928, 0.25, 0.5925], ["O", "4f", 0.2014, 0.0561, 0.9002], ["O", "4f", 0.2598, 0.5689, 0.6086], ["O", "4f", 0.3242, 0.0659, 0.2514]], "relaxed_in": "r²SCAN", "starting_structure": "a calculated one from the Materials Project"}, "values": {"log_moment_slope_with_log_volume": null, "hydrostatic_bulk_modulus_GPa": 63.7}, "ground_state": {"method": "r²SCAN", "program": "dft", "energy_above_hull_meV_per_atom": 102, "magnetic_order": "ferromagnetic", "kind_of_order_is_decided_in_this_method": false}, "notes_on_the_results": {"notes": ["With 2% less and more volume (steps of 0.02 in ln V), and the shape and atoms relaxed, in the same magnetic order, the pressure changes by +1.42 and −1.13 GPa, which is a bulk modulus of 63.7 GPa. Each 1% of volume changes a by 0.88%, b by 0.06% and c by 0.15%, and the angles too.", "The moments are too weak for a slope, at 0.012 μB per atom. From the squeezed cell to the stretched one, the integral of the spin density's size is 0.014, 0.012 and 0.004 μB per atom."]}, "run_times": {"this_property": ["r²SCAN relaxation in a fixed cell, 11 runs (40 atoms, 200 k-points, spin-polarised): from 5.8 min (4 steps) to 14 min (6 steps) on 16 vCPUs (Intel Xeon), summing to 1.8 h."]}}